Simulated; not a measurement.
{"defect": "interstitial O", "stack": "orthorhombic Hf₀.₅Zr₀.₅O₂ between W(001) electrodes", "series": ["Interstitial O, in a stack of orthorhombic Hf₀.₅Zr₀.₅O₂ between W(001) electrodes, by its depth", "Interstitials in the middle of the oxide, in a stack of orthorhombic Hf₀.₅Zr₀.₅O₂ between W(001) electrodes, by the element", "Interstitial O in the middle of the oxide, for orthorhombic Hf₀.₅Zr₀.₅O₂ between electrodes, by the electrode"], "model": "The clean cell has 258 atoms and an area of 133 Å², with sides of 11.4 and 11.7 Å. It repeats the electrode and the oxide with no vacuum, so it's a shorted capacitor with two interfaces, whose outer planes of metal are 18.3 Å apart. The electrode is 6 atomic planes of bcc W(001). It's strained by +3.0% and −1.2% in the plane, to fit the oxide, which has r²SCAN's lattice. The oxide has its exact formula, with no further oxygen for the electrode. Its interior is polarised across the layers, from interface 2 towards interface 1, and its planes of Hf and Zr alternate. From interface 1 to 2, its planes of 10 cations have 10, 20, 20, 20, 20, 18 and 12 O atoms before, between and after them. At interface 2 the electrode has drawn O outwards, so that the oxide's outer layers there are rebuilt and have O vacancies of their own. The learned potential PET-MAD annealed its faces from 2200 K, with springs that kept the electrode whole and the layers from mixing. r²SCAN took the lowest of 3 such stacks, tried 14 local disturbances on it (none of the last round lowered it by over 0.06 eV), and relaxed its atoms and period. It is one model, and a real interface has many structures.", "method": "Plane-wave PAW DFT, with waves that fade out about a cutoff of 510 eV and end at 561, a shifted 2×2×1 k-mesh and 0.2 eV of Gaussian smearing, extrapolated to none. The meta-GGA r²SCAN and the screened hybrid HSE06 each relaxed all the atoms, and the meta-GGA LAK is a single point on r²SCAN's structures. Each functional's last run had a search for lower electronic states, and a free spin unless a note says otherwise. A hybrid gives the oxide the widest gap of these, and is the least suited to the metal. The learned potential PET-MAD relaxed 43 starts at this site. r²SCAN relaxed 3 of the resulting forms, and then the lowest with its ions moved as for a higher and a lower charge. HSE06 began from r²SCAN's lowest, from any near rival of another charge, and with those moves if a level lay near the Fermi level. Before r²SCAN's lowest form was chosen, another learned potential relaxed 64 distortions of the best so far, which gave no new form to try. The lattice is the clean stack's. Every formation energy includes r²SCAN's step to a 4×4×1 mesh, which is +0.01 eV. The oxide's band edges are its bulk's in the same functional, lined up by the potential at its inner atoms. The cell is neutral, so any charge on the defect comes from the electrodes, whose Fermi level sets it. Every value is for this cell's 7.5 × 10¹³ defects per cm², with no correction to a lone defect. Inside the oxide that density favours smaller charges, lowers a positive defect's levels and raises a negative one's. No value has vibrations or temperature.", "known_errors": "Against 10 measured barriers for electrons, in stacks with stoichiometric interfaces, HSE06 was 1.34 eV off on average (42% of their size), mostly too low. That failed our check, as it did no better between like cases than predicting no change. Against 8 measured barriers for electrons, in stacks with oxidised interfaces, HSE06 was 0.80 eV off on average (25% of their size), mostly too low. That failed our check, as it did no better between like cases than predicting no change. A defect's shift of the barrier had the measured sign in 9 of 9 cases in HSE06, as a median over sites, though 7 of those medians were under 0.1 eV. No formation energy or size of a shift was checked. Where this model's barriers differ from a real gate's, a defect inside the oxide can take another charge there, and its energy differs by about its charge times that. In r²SCAN, doubling the cell's area (at one k-point) lowered the formation energies of charged defects inside the oxide by 0.07 to 0.21 eV in HfO₂ (four cases, averaging 3.5% of their mean size) and by 0.4 to 0.5 eV in SiO₂ (three, 23%). It moved two in amorphous Al₂O₃ by −0.1 and +0.7 eV, the second of which had rebuilt the small cell's glass, and two at an interface by up to 0.06 eV. A harder search, from other random starts, agreed within 0.02 eV in 22 of 23 sampled cases, and lowered one O vacancy in a glass by 1.4 eV (23%). Both used only PET-MAD. Further starts from another learned potential lowered 5 of 50 cases by over 0.1 eV, by a median of 0.4 eV (19%) and up to 4.8, and the method says whether this case had those. No search annealed, so a lower form can still be missed, above all in a glass.", "notes": ["In HSE06 and r²SCAN the bonding also changed over 5 Å from the defect (9 bonds), which is particular to this model, and the bands' shifts include that dipole. Atoms there moved by up to 2.9 Å, so in another cell the energy could differ by half an eV or more.", "In LAK the spins of far atoms differ from the clean stack's, which adds noise to that energy.", "Only places within 3 to 4 Å of one void were tried."], "conventions": "A formation energy exchanges atoms with O₂ molecules. Edges and peaks count from the Fermi level, and the near atoms' places from the defect, with z rising through the oxide from interface 1 to 2. The barrier runs from the Fermi level to the oxide's conduction edge, and HSE06's is for its own relaxed stack. The bands' shift fades towards a far electrode because the two are shorted. A peak is one in the density of Kohn–Sham states on the oxide's atoms near the defect, between −5 and +2.8 eV, and isn't a charge transition level. An orbital of both spins that lay wholly on those atoms would count as two states. The defect's charge state counts from the clean site, and is inferred from the count of electrons, the spin and the electrode's gain of Bader electrons, where those agree. Other charge states are given if they were found within 0.7 eV in r²SCAN, or 0.35 in HSE06. The electrode's gain is a tenth to four fifths of the charge, since the oxide's polarisation offsets part of it, and its outer layer can take part.", "formation_energy_eV": {"HSE06": -4.73, "LAK": -4.77, "r²SCAN": -5.11}, "inferred_charge_state": {"HSE06": "−2", "LAK": "−2"}, "electron_barrier_of_the_clean_interface_eV": {"HSE06": 1.14, "LAK": 0.78, "r²SCAN": 0.76}, "agreement_of_the_functionals": {"formation_energy": "the same sign in all, with a spread of 0.38 eV, or 8% of its mean size"}, "relaxed_structure": {"HSE06": {"bonds_angstrom": {"O259": {"Hf157": 2.14, "Zr127": 2.22, "Hf149": 2.27, "Zr128": 2.32}}, "new_bonds_between_host_atoms_angstrom": {"W71–O114": 2.04, "Hf94–O105": 2.09, "Hf95–O137": 2.19, "Zr123–O147": 2.27, "Zr124–O137": 2.06, "Zr128–O147": 2.03, "O147–Hf155": 2.11}, "broken_bonds_angstrom": {"W67–W71": 3.88, "W71–Hf94": 4.44, "W72–Hf94": 3.91, "O104–Zr128": 3.0, "O114–Zr123": 3.85, "O114–Zr124": 3.49, "Zr127–O147": 4.33, "Zr128–O137": 3.66, "O137–Hf155": 3.28, "O137–Hf157": 4.99, "O147–Hf149": 4.19}, "largest_move_of_a_host_atom_angstrom": {"within 5 Å": 2.81, "beyond": 2.92}, "near_atoms_angstrom": {"O259": [0.0, 0.0, 0.0], "Hf157": [-1.83, -0.3, 1.07], "Zr127": [0.9, -1.25, -1.6], "Hf149": [1.85, 0.73, 1.11], "Zr128": [-0.33, 1.99, -1.14], "O148": [0.83, 2.39, 0.42], "O118": [0.46, 0.63, -2.45], "O147": [-2.05, 1.57, -0.16], "O132": [2.49, -0.78, -0.23], "O146": [-1.66, -2.24, 0.25], "O178": [0.58, 0.75, 2.73], "O135": [0.99, -2.93, -0.31], "O116": [-1.07, -1.54, -2.5], "O176": [-1.15, -1.26, 2.75], "O167": [-2.11, 1.38, 2.33], "O161": [2.36, -1.0, 2.3], "O131": [-3.52, -0.58, -0.17]}}, "r²SCAN": {"bonds_angstrom": {"O259": {"Hf157": 2.13, "Zr127": 2.23, "Hf149": 2.27, "Zr128": 2.34}}, "new_bonds_between_host_atoms_angstrom": {"W68–W72": 3.32, "W71–O114": 2.05, "Hf94–O105": 2.08, "Hf95–O137": 2.19, "Zr123–O147": 2.27, "Zr124–O137": 2.07, "Zr128–O147": 2.03, "O147–Hf155": 2.11}, "broken_bonds_angstrom": {"W67–W71": 3.82, "W71–Hf94": 4.45, "W72–Hf94": 3.9, "O104–Zr128": 2.99, "O114–Zr123": 3.84, "O114–Zr124": 3.47, "Zr127–O147": 4.34, "Zr128–O137": 3.64, "O137–Hf155": 3.26, "O137–Hf157": 4.97, "O147–Hf149": 4.2}, "largest_move_of_a_host_atom_angstrom": {"within 5 Å": 2.83, "beyond": 2.92}}, "r²SCAN's other form, which is the lowest in LAK": {"bonds_angstrom": {"O259": {"Hf157": 2.06, "Hf149": 2.13, "Zr127": 2.16}}, "new_bonds_between_host_atoms_angstrom": {"W66–O85": 2.69, "W67–Hf95": 3.55, "W68–W72": 3.36, "W71–O114": 2.16, "W77–Hf95": 3.59, "Hf94–O105": 2.07, "Zr123–O147": 2.24, "Zr124–O137": 1.99, "Zr128–O147": 2.07, "O147–Hf155": 2.22}, "broken_bonds_angstrom": {"W71–Hf94": 4.48, "W72–Hf94": 4.08, "O114–Zr123": 3.59, "O114–Zr124": 3.5, "Zr127–O147": 4.07, "Zr128–O137": 3.09, "O137–Hf157": 4.56, "O147–Hf149": 3.93}, "largest_move_of_a_host_atom_angstrom": {"within 5 Å": 2.63, "beyond": 2.47}}}, "other_minima_without_the_electronic_search": {"HSE06": [{"eV_higher": 0.08, "bonded_to": "two Hf and one Zr"}], "r²SCAN": [{"eV_higher": 0.09, "bonded_to": "two Hf and one Zr"}, {"eV_higher": 0.23, "bonded_to": "two Hf and one Zr"}]}, "electrons": {"HSE06": {"oxide_edges_nearest_the_defect_in_the_clean_stack_eV": {"valence": -4.29, "conduction": 1.28}, "those_edges_as_the_layer_of_defects_shifts_them_eV": {"valence": -4.34, "conduction": 1.23}, "peaks_that_it_adds_in_that_gap": "none found", "bader_electrons_gained_by_the_electrode": -0.91, "bader_charges": {"O259": -1.41, "Hf157": 2.78, "Zr127": 2.71, "Hf149": 2.77, "Zr128": 2.71}, "their_changes_from_the_clean_stack": {"Hf157": 0.0, "Zr127": -0.01, "Hf149": -0.01, "Zr128": -0.03}, "spin_on_the_near_atoms_muB": 0.0, "shift_of_the_oxide's_bands_eV_by_distance_from_that_interface": {"4 Å": -0.05, "7 Å": -0.04, "10 Å": -0.03, "12 Å": -0.04, "14 Å": -0.03}}, "LAK": {"oxide_edges_nearest_the_defect_in_the_clean_stack_eV": {"valence": -3.62, "conduction": 0.95}, "those_edges_as_the_layer_of_defects_shifts_them_eV": {"valence": -3.53, "conduction": 1.05}, "peaks_that_it_adds_in_that_gap": "none found", "bader_electrons_gained_by_the_electrode": -0.87, "bader_charges": {"O259": -1.38, "Hf157": 2.79, "Hf149": 2.78, "Zr127": 2.72}, "their_changes_from_the_clean_stack": {"Hf157": 0.01, "Hf149": 0.0, "Zr127": 0.0}, "spin_on_the_near_atoms_muB": 0.0, "shift_of_the_oxide's_bands_eV_by_distance_from_that_interface": {"4 Å": 0.06, "7 Å": 0.1, "10 Å": 0.12, "12 Å": 0.1, "14 Å": 0.06}}, "r²SCAN": {"oxide_edges_nearest_the_defect_in_the_clean_stack_eV": {"valence": -3.54, "conduction": 0.91}, "those_edges_as_the_layer_of_defects_shifts_them_eV": {"valence": -3.57, "conduction": 0.89}, "peaks_that_it_adds_in_that_gap": "none found", "bader_electrons_gained_by_the_electrode": -0.89, "bader_charges": {"O259": -1.39, "Hf157": 2.73, "Zr127": 2.67, "Hf149": 2.72, "Zr128": 2.66}, "their_changes_from_the_clean_stack": {"Hf157": 0.0, "Zr127": -0.01, "Hf149": -0.01, "Zr128": -0.03}, "spin_on_the_near_atoms_muB": 0.0, "shift_of_the_oxide's_bands_eV_by_distance_from_that_interface": {"4 Å": -0.02, "7 Å": -0.03, "10 Å": -0.03, "12 Å": -0.03, "14 Å": -0.02}}}, "run_times": ["search of the defect's forms with the learned potential PET-MAD (259 atoms): 377 s on 16 vCPUs (Intel Xeon).", "relaxation with r²SCAN, 2 runs (258 atoms): 137 to 811 s each on 16 vCPUs (AMD EPYC, Intel Xeon).", "single point with r²SCAN, 5 runs (258 to 259 atoms): 420 to 3,887 s each on 32 vCPUs (AMD EPYC, AMD EPYC 9755, Intel Xeon).", "relaxation with r²SCAN, 5 runs (259 atoms): 619 to 2,177 s each on 32 vCPUs (AMD EPYC, AMD EPYC 9755, Intel Xeon).", "relaxations with a learned potential, and not DFT (259 atoms): 8 s on one shared H100.", "single point with HSE06, 3 runs (258 to 259 atoms): 244 to 267 s each on one H100.", "relaxation with HSE06 (258 atoms): 38 s on one H200.", "single point with HSE06 (258 atoms): 208 s on one H200.", "relaxation with HSE06, 2 runs (259 atoms): 2,479 to 4,752 s each on 60 vCPUs (Intel Xeon).", "relaxation with HSE06 (258 atoms): 43 s on one H100.", "single point with LAK, 3 runs (258 to 259 atoms): 1,555 to 8,595 s each on 32 vCPUs (AMD EPYC, AMD EPYC 9755)."]}